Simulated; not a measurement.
{"formula": "Cs3Li2PuBr9", "space_group": "P-3m1", "property": "refractive index and optical absorption", "method": {"name": "r²SCAN+rVV10 by independent particles, moved to HSE06's gap, without excitons, local fields, phonons or spin–orbit coupling", "program": "dft", "known_error": "We have no test on magnets, and in our tests on 54 other crystals with direct gaps over 1.2 eV, it missed the refractive index measured below the gap by 3% on average."}, "notes": ["Spin–orbit coupling, which is left out, splits a partly filled f shell, and may change the gap and this spectrum markedly.", "The onsets share the error of HSE06's gap. We have no test on such magnets, and in our tests on four magnetic dioxides of actinides HSE06 missed the measured gap by 0.3 eV on average.", "The remaining notes are on the crystal's structure and ground state.", "A partly filled 5f shell has several states in r²SCAN, and a calculation can end in one that is up to 0.1 eV per atom above the lowest, with another gap and another ranking of the magnetic orders.", "r²SCAN puts the filled 5f levels of plutonium too high and the empty ones too low, so the real gap may be much wider than r²SCAN's, as it was by 1.5 to 2 eV in our tests of three dioxides.", "r²SCAN+rVV10 can choose the wrong magnetic order, or give one to a crystal that really has none."], "caution": "Some of these results are doubtful; see the notes after them.", "values": {"refractive_index_at_long_wavelengths": 1.88, "electronic_permittivity": 3.52, "refractive_index_at_589_nm": 1.97, "refractive_index_at_589_nm_by_polarisation": {"across c": 1.91, "along c": 2.09}, "birefringence_at_long_wavelengths": 0.049, "birefringence_at_589_nm": 0.201, "abbe_number": null, "onset_of_direct_absorption_at_1_per_μm_eV": 1.82, "onset_above_band_gap_eV": 0.41, "onset_of_direct_absorption_at_10_per_μm_eV": 4.49, "direct_absorption_at_589_nm_per_μm": 3.8, "efficiency_of_an_ideal_solar_cell_0.5_μm_thick_by_direct_absorption_percent": 22.1}, "structure": {"cell": {"a": 7.722, "c": 9.637}, "sites": [["Cs", "1a", 0, 0, 0], ["Cs", "2d", "1/3", "2/3", 0.307], ["Li", "2d", "1/3", "2/3", 0.8904], ["Pu", "1b", 0, 0, 0.5], ["Br", "3e", 0.5, 0, 0], ["Br", "6i", 0.1673, 0.8327, 0.6657]], "relaxed_in": "r²SCAN+rVV10", "starting_structure": "a calculated one from the Alexandria database"}, "ground_state": {"method": "r²SCAN+rVV10", "program": "dft", "energy_above_hull_meV_per_atom": 17, "magnetic_order": "antiferromagnetic"}, "notes_on_the_results": {"notes": ["Every transition is moved up by 0.87 eV, which makes the least direct gap 1.41 eV, as in HSE06. That is also its band gap.", "The transition across r²SCAN+rVV10's least direct gap is forbidden or nearly so: its Kane energy 2|p|²/m is under 0.01 eV. No transition at that point up to 3.0 eV higher has a mean Kane energy of 1 eV.", "Direct absorption that is under 1 per μm, but can still matter in a thick piece, begins at the least direct gap of 1.41 eV.", "Some polarisation reaches 1 per μm at 1.81 eV, and at 1.95 eV all of them do, a spread of 0.15 eV. By axis, it is first reached at 1.94 eV across c and 1.81 eV along c.", "Up to 8 eV, the mean ε₂, smoothed by 0.1 eV, has 6 peaks, of which the lowest in energy and the most prominent are 0.71 at 2.3 eV, 1.5 at 5.7 eV, 1.6 at 6.2 eV and 3.0 at 7.6 eV.", "Light of 589 nm lies above the direct gap, so the index there is the real part of a complex one, which we haven't tested and which can change fast with the wavelength. The mean index doesn't rise from 656 nm to 486, where it is 2.01 and 1.89, so it has no Abbe number.", "Sunlight (AM1.5G) offers 32.4 mA/cm² above the band gap of 1.41 eV, of which a film 500 nm thick on a mirror, with no reflection at its front, absorbs 21.8. With only the radiative loss of a perfect absorber with that gap, a film's efficiency would be 22.1%. That is as uncertain as the absorption near the edge.", "The shift exceeds the gap that it corrects, so the strength of the absorption near the edge is uncertain. Where that absorption is strong, the index is uncertain too, even at long wavelengths. In a magnet one shift for all transitions is crude, and those within an ion's own shell, which colour many such crystals, are missing. With Pu, spin–orbit coupling could lower the edge by anything from almost nothing to about 1.2 eV, and no value from this spectrum is corrected for that. If p, d or f levels of Pu form a band edge, spin–orbit coupling mixes them, which can brighten a weak or forbidden transition, though not one that parity forbids, and can shrink the spread between polarisations. r²SCAN+rVV10 misplaces the f levels of Pu, so the transitions from or to them are unreliable.", "The order of its spins splits polarisations that the given structure makes alike, so the spread of the onsets is unsure, and the birefringence may owe something to that order.", "The remaining notes are on the crystal's structure and ground state.", "The ground state's moments on plutonium are the spins alone, without the orbital moments that spin–orbit coupling brings. The real moments on plutonium, and their order, may be quite different, or they may vanish.", "The spins lie 7.7 Å or more apart and hardly couple, so they would be paramagnetic at all but the lowest temperatures."]}, "run_times": {"this_property": ["HSE06 single point with band energies, 2 runs (30 atoms, 8 k-points, bands at 4 k-points, spin-polarised): 20 to 21 min each on 32 vCPUs (Intel Xeon).", "PBEsol+U single point, with its SCF unconverged (30 atoms, 4 k-points, spin-polarised): 7.0 min on 4 vCPUs (Intel Xeon).", "PBEsol+U single point, 2 runs (30 atoms, 4 k-points, spin-polarised): 27 s to 3.7 min each on 4 vCPUs (Intel Xeon).", "PBEsol+U search for the lowest filling of the orbitals (30 atoms, 4 k-points, spin-polarised, light settings): 10 min on 4 vCPUs (Intel Xeon).", "r²SCAN+rVV10 single point with independent-particle optics, 2 runs (30 atoms, 72 k-points, spin-polarised): 3.5 min (1 k-point for the optics, 73 empty bands) and 77 min (194 empty bands, k·p interpolation between the k-points) on 16 vCPUs.", "Together these used 45 vCPU-hours."]}}